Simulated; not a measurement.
{"formula": "SnO", "space_group": "P4/nmm", "property": "a dopant's or impurity's charge states, levels and formation energy", "of": {"defect": "Ba on Sn's site"}, "series": ["Guests on Sn's site in SnO (P4/nmm)", "Ba on Sn's site in different crystals"], "results": {"r²SCAN+rVV10": {"method": {"name": "r²SCAN+rVV10 supercell at one k-point, searched from several starting structures in PBEsol, corrected for its size, and set against HSE06's band edges, with the energies of the states that are stable or nearly so from a larger supercell of 100 atoms at four k-points", "program": "VASP 6.6.1 for the supercells and the alignment of the band edges, and our DFT code for the host's permittivities, gap in HSE06 and competing phases, with our own scripts for the search, the relaxations and the size correction", "known_error": "As it's run here, against 16 measured levels of s and p elements on a site (12 in Si or Ge), this method was 0.09 eV off on average, or 7% of the gap (34% at worst), where guessing mid-gap is 31% off. That passed our mark. It gave no value for 2 more. For impurities of all sorts it missed our pass mark in Ge, since it lacked over a fifth of the levels and it often mistook the change from one guest to another: 29 levels were 24% of the gap off on average, and mostly too high. The tests of the method as it's run here weren't blind: the calculation, and our rules for which values count, were refined after results on those cases had been seen, though nothing was fitted to them. Formation energies were checked only for 8 interstitial 3d metals in Si, and were 0.43 eV (16%) from measured ones on average, and mostly too low.", "formation_energies": "They are VASP's, all shifted by under 0.01 eV, which is our DFT code's difference from it on single points at a charge of 0, each with its own elements. That is because VASP's PAW files here are lighter."}, "values": {"host_band_gap_in_HSE06_eV": 0.27, "stable_charges": [0], "transition_levels": [], "formation_energy_with_fermi_level_at_valence_band_top_eV": {"0": 1.08}, "formation_energy_with_fermi_level_in_mid_gap_eV": 1.08, "growth_for_these_energies": {"favours_the_defect": "most", "chemical_potentials_from_elements_at_0_K_eV": {"Ba": -3.98, "Sn": 0.0}, "in_equilibrium_with": ["the phases into which the crystal would decompose, in its place", "elemental Sn", "solid SnO₂ from the Materials Project", "solid BaSnO₃"]}}, "bader_charges": {"method": "Bader's partition of r²SCAN+rVV10's density in our DFT code, on VASP's structures and spins, in units of e. They are usually much smaller than formal charges.", "by_the_cell's_charge": {"0": {"guest": 1.46, "atom_that_it_replaces": 1.33, "nearest_neighbours": [{"element": "O", "count": 4, "mean_charge": -1.34, "in_the_perfect_crystal": -1.33}]}}}, "second_code": {"method": "Our DFT code repeated the stable states in r²SCAN+rVV10 as single points on VASP's structures and spins, with its own PAW files and its own energies of the elements. It then searched each for a lower electronic state, with the spin free and the atoms held. The structures, the band edges, any change in a larger supercell and any hydrogen-like estimate are taken from the first calculation, so those aren't checked.", "formation_energy_from_the_elements_in_mid_gap": {"VASP_eV": -2.9, "dft_eV": -2.9, "difference_as_percent": -0.1}, "search_by_charge": {"0": "It found no state more than 0.05 eV lower."}}}, "HSE06": {"method": {"name": "HSE06 supercell at one k-point, with the atoms relaxed from where r²SCAN+rVV10 left them after a search in PBEsol, and corrected for its size, with r²SCAN+rVV10's changes of energy in a larger supercell of 100 atoms at four k-points", "program": "Our DFT code, after the semilocal runs in VASP 6.6.1, with our own scripts for the search, the relaxations and the size correction", "known_error": "As it's run here, against 18 measured levels of s and p elements on a site (13 in Si or Ge), this method was 0.08 eV off on average, or 9% of the gap (36% at worst), and mostly too high, where guessing mid-gap is 32% off. That passed our mark. For impurities of all sorts it missed our pass mark in Ge, since it lacked over a fifth of the levels and it often mistook the change from one guest to another: 30 levels were 24% of the gap off on average, and mostly too high. The tests of the method as it's run here weren't blind: the calculation, and our rules for which values count, were refined after results on those cases had been seen, though nothing was fitted to them."}, "values": {"host_band_gap_eV": 0.33, "stable_charges": [0], "transition_levels": []}}, "DD-RSH-CAM": {"method": {"name": "DD-RSH-CAM supercell at one k-point, with the atoms relaxed from where r²SCAN+rVV10 left them after a search in PBEsol, and corrected for its size, with r²SCAN+rVV10's changes of energy in a larger supercell of 100 atoms at four k-points", "program": "Our DFT code, after the semilocal runs in VASP 6.6.1, with our own scripts for the search, the relaxations and the size correction", "known_error": "As it's run here, against 16 measured levels of s and p elements on a site (13 in Si or Ge), this method was 0.10 eV off on average, or 10% of the gap (42% at worst), and mostly too high, where guessing mid-gap is 31% off. That passed our mark. It gave no value for 2 more. For impurities of all sorts it missed our pass mark in Ge, since it lacked over a fifth of the levels and it often mistook the change from one guest to another: 30 levels were 23% of the gap off on average, and mostly too high. The tests of the method as it's run here weren't blind: the calculation, and our rules for which values count, were refined after results on those cases had been seen, though nothing was fitted to them."}, "values": {"host_band_gap_eV": 0.56, "stable_charges": [0], "transition_levels": []}}}, "agreement": "The functionals r²SCAN+rVV10, HSE06 and DD-RSH-CAM agree that this defect stays neutral, with no donor or acceptor level. These results aren't independent: the hybrids start from r²SCAN+rVV10's structures and spins, or from each other's, and try no other charge, and r²SCAN+rVV10 takes HSE06's band edges.", "formation_energy_from_the_elements_in_mid_gap": {"about": "The guest comes from its element at 0 K, and any atom that it replaces returns to its own, so no compound limits their chemical potentials. The Fermi level is in the middle of HSE06's gap, and each method has its own lowest charge there. The elements have r²SCAN's structures and magnetic orders in each method, but for weak moments and moves worth under 0.05 eV, and any change that r²SCAN found in a larger supercell is added in each. Unless it's noted otherwise, the r²SCAN and rev-vdW-DF2 values are VASP's, shifted by our DFT code's difference from it on single points in r²SCAN. The HSE06 value comes from the same code and supercells as its levels, with no dispersion forces. The rev-vdW-DF2 value comes from single points in VASP on r²SCAN's structures and spins, at each charge within 0.5 eV of the lowest in r²SCAN. HSE06's and rev-vdW-DF2's formation energies haven't been checked against measurements.", "r²SCAN+rVV10": {"program": "VASP, shifted towards our DFT code", "charge": 0, "energy_eV": -2.9}, "HSE06": {"program": "our DFT code", "charge": 0, "energy_eV": -2.77, "by_charge_with_fermi_level_at_valence_band_top_eV": {"0": -2.77}}, "rev-vdW-DF2": {"program": "VASP, shifted towards our DFT code", "charge": 0, "energy_eV": -2.46}, "agreement": {"on_the_sign": "they agree", "spread_eV": 0.44, "spread_as_percent_of_the_mean_size": 16}}, "explaining_quantities": {"about": "These are for the first supercell, and the charges that came out stable, except those whose energy is only an estimate. Each functional relaxes from the last one's structure, and stops once it's predicted to gain under 8 meV more (16 in r²SCAN, after its first step), so distances may be a few hundredths of an Å off its own minimum, or still the last one's. One k-point can split bonds that should be equal, by as much as 6% for a soft centre in a narrow gap, and so a splitting of that size doesn't show a real distortion. A guest's move off its site may be false too. Orbitals are Kohn–Sham ones at the supercell's one k-point, which misses the band edges, and count from that functional's own valence-band top with no correction for the cell's charge, so they aren't transition levels. The nearest atoms needn't all be bonded.", "host_band_edges_on_r²SCAN+rVV10's_structure_with_the_mean_potentials_aligned": {"r²SCAN+rVV10": {"valence_band_top_eV": 0.0, "conduction_band_bottom_eV": 0.03}, "HSE06": {"valence_band_top_eV": -0.16, "conduction_band_bottom_eV": 0.11}}, "host_static_permittivity_in_r²SCAN_principal_values": [12.6, 22.2, 22.2], "r²SCAN+rVV10": {"moments_and_shares": "within VASP's atomic spheres", "nearest_atoms_of_the_replaced_atom_Å": {"O": [2.22, 2.22, 2.22, 2.22]}, "by_charge": {"0": {"nearest_atoms_Å": {"O": [2.59, 2.59, 2.59, 2.59]}, "guest_off_its_site_Å": 0.34, "largest_move_of_a_host_atom_Å": 0.19, "the_cell's_moment_μB": 0, "highest_filled_orbital": {"eV": -0.21, "percent_on_the_guest": 0}, "lowest_empty_orbital": {"eV": 1.11, "percent_on_the_guest": 2}}}}, "HSE06": {"moments_and_shares": "Hirshfeld's and Voronoi's, in our DFT code", "nearest_atoms_of_the_replaced_atom_Å": {"O": [2.21, 2.21, 2.21, 2.21]}, "by_charge": {"0": {"nearest_atoms_Å": {"O": [2.56, 2.56, 2.56, 2.56]}, "guest_off_its_site_Å": 0.29, "largest_move_of_a_host_atom_Å": 0.19, "the_cell's_moment_μB": 0, "highest_filled_orbital": {"eV": -0.27, "percent_on_the_guest": 1}, "lowest_empty_orbital": {"eV": 1.48, "percent_on_the_guest": 2}}}}, "DD-RSH-CAM": {"moments_and_shares": "Hirshfeld's and Voronoi's, in our DFT code", "nearest_atoms_of_the_replaced_atom_Å": {"O": [2.2, 2.2, 2.2, 2.2]}, "by_charge": {"0": {"nearest_atoms_Å": {"O": [2.55, 2.56, 2.56, 2.56]}, "guest_off_its_site_Å": 0.3, "largest_move_of_a_host_atom_Å": 0.2, "the_cell's_moment_μB": 0, "highest_filled_orbital": {"eV": -0.26, "percent_on_the_guest": 1}, "lowest_empty_orbital": {"eV": 1.72, "percent_on_the_guest": 3}}}}}, "structure": {"host": {"relaxed_in": "r²SCAN+rVV10", "relaxed_by": "our DFT code", "origin_choice": 2, "cell": {"a": 3.795, "c": 4.767}, "sites": [["Sn", "2c", 0.25, 0.25, 0.2403], ["O", "2a", 0.75, 0.25, 0]], "starting_structure": "a measured one from the Crystallography Open Database"}, "defect_in_r²SCAN+rVV10": {"supercell_vectors_Å": [[7.589, -3.795, 4.767], [3.795, 7.589, -4.767], [-3.795, 7.589, 4.767]], "the_16_nearest_atoms_from_the_guest_by_charge_Å": {"0": [["O", -2.04, -0.02, -1.59], ["O", 0.0, -2.03, -1.62], ["O", 2.04, 0.01, -1.6], ["O", 0.0, 2.03, -1.62], ["Sn", 1.96, -1.89, 2.19], ["Sn", -1.95, 1.91, 2.18], ["Sn", -1.94, -1.93, 2.19], ["Sn", 1.94, 1.93, 2.2], ["O", 0.02, -1.86, 3.28], ["O", -0.01, 1.86, 3.29], ["Sn", 1.9, -1.89, -2.66], ["Sn", -1.91, 1.89, -2.67], ["Sn", 1.91, 1.9, -2.66], ["Sn", -0.02, -3.78, -0.36], ["Sn", -1.92, -1.91, -2.66], ["Sn", -0.03, 3.78, -0.36]]}}}, "notes": {"on all the methods": ["Charges from +2 to −2 were calculated, in a supercell of 48 atoms whose images lie 9.7 Å apart. There, at one mean-value k-point, away from Γ, VASP relaxed 18 defect structures with PBEsol, and then, with r²SCAN+rVV10, the best at each charge that the defect held. A relaxation stops, often at its first step in the second functional, once it is predicted to gain under 4 meV more in the first or 8 meV in the second (16 after its first step), and that gain is counted. One that runs out of steps may have up to 50 meV left. The size correction (after Kumagai and Oba) uses a static permittivity of 13 to 22 by axis. That permittivity may not be converged. Of the structures in PBEsol, 4 began from random distortions, at a charge of 0. Where PBEsol left other forms near the best there, the lowest few were relaxed in r²SCAN+rVV10 too. That stage found no clearly lower state that is counted.", "An electron that might trap itself beside it wasn't sought.", "Only the nearest neighbours are listed, so longer bonds may be left out.", "Every value leaves out spin–orbit coupling.", "The host was relaxed with its symmetry kept. On a coarser k-mesh that both codes took, VASP's gap with the supercell's PAW files differs from our DFT code's in HSE06 by +0.017 eV (+6.2%), and in DD-RSH-CAM by +0.030 eV (+8.4%).", "DD-RSH-CAM's share of exact exchange comes from the electronic permittivity in r²SCAN, and wasn't made self-consistent. Fitted to the screening in the random-phase approximation on r²SCAN's bands, its inverse range is 1.30 Å⁻¹.", "The search can still miss a lower structure. In 91 settled defects of a random sample, twelve further random starting structures at each charge that they held lowered the least energy at some Fermi level by over 0.1 eV in 11, in r²SCAN's first supercell. The median of those falls was 0.4 eV (17% of the gap), and the largest 1.9 eV. Counting unstable charges too, 27 of 424 states fell by over 0.1 eV. This record's values include no such further random structures.", "To scale any error here, 0.1 eV is 37% of this crystal's gap in HSE06. The tests and other runs of ours that the methods' notes cite mostly used earlier builds of the programs."], "on r²SCAN+rVV10": ["Aligned by the mean electrostatic potential, HSE06's valence-band top lies 0.16 eV below r²SCAN+rVV10's, and its conduction-band bottom 0.08 eV above r²SCAN+rVV10's, whose gap is 0.03 eV with the supercell's settings. Since its bands meet or nearly do, r²SCAN+rVV10's edges needn't be the same states as HSE06's, so whatever rests on them is rough. Unless it is said below, a deep level stays put while those edges move, so its depth changes by that edge's shift.", "With r²SCAN+rVV10, VASP also relaxed the states that are stable or nearly so in a larger supercell, of 100 atoms whose images lie 12.3 Å apart, and corrected them likewise. That changed their energies by +0.02 eV at 0. In that cell they and the perfect crystal were last relaxed with four k-points in place of one, which by itself changed their energies by up to 0.02 eV. The results include those changes, while the structures are the first cell's. Any other charge takes the change of the nearest one that was repeated. Counting from the valence-band top, the first cell alone gave no level in the gap.", "The defect is neutral at every Fermi level, with no level in the gap.", "At a charge of 0, it has 4 O at 2.59 Å, where Sn had 4 O at 2.22 Å, and lies 0.3 Å off the site.", "These energies put the crystal 40 meV per atom above its competing phases of other formulas, so it is taken as level with them, which narrows the chemical potentials' range or fixes them.", "With the Fermi level at the valence-band top, the formation energy is 5.88 eV at a charge of +2. By these runs that charge is never stable, and in a larger cell the defect may not keep it.", "O₂ is taken as no richer than at 1000 K and 1 bar, and all else is at 0 K.", "The supercell's shape and volume were held, and the strain around this Ba reaches its images, so the formation energies may be too high or too low.", "The chemical potentials rest on energies at 0 K in r²SCAN+rVV10, by our DFT code, of the elements, the host and any competing phases, each relaxed within its symmetry and searched for lower magnetic states in small cells. Those phases were picked from lists of known and predicted crystals by earlier calculations and learned potentials' estimates, so one may have been missed. Unmeasured cells that seem to be only the host with a little of the guest weren't counted."], "on HSE06": ["Our DFT code then relaxed the perfect cell and two of the defect's structures in HSE06, on the same lattice but without dispersion forces. The perfect cell's atoms moved by up to 0.02 Å, which gained 0.05 eV, and the defect's structures were given the same moves beforehand. The valence-band top and the gap of 0.33 eV are HSE06's by our DFT code for the crystal's own cell, whose atoms were relaxed likewise, but on a k-mesh and with its symmetry kept. That widened the gap by 0.06 eV.", "At each structure's end our DFT code searched for a lower electronic state, with the net spin free. The atoms were held in that search, so it can miss a state that is lower only once they have moved. For the states that count it found none more than 0.03 eV lower.", "With r²SCAN+rVV10, VASP also relaxed the states that are stable or nearly so in a larger supercell, of 100 atoms whose images lie 12.3 Å apart, and corrected them likewise. That changed their energies by +0.02 eV at 0. In that cell they and the perfect crystal were last relaxed with four k-points in place of one, which by itself changed their energies by up to 0.02 eV. HSE06 wasn't run in that cell, and its energies at those charges are given the same changes. Any other charge takes the change of the nearest one that was repeated.", "The defect is neutral at every Fermi level, with no level found in the gap. No positive state was found to be stable in the gap. No negative state was found to be stable in the gap.", "Counting from the valence-band top, the study from r²SCAN+rVV10's energies, in HSE06's gap of 0.27 eV on r²SCAN's structure, has no level in the gap.", "At a charge of 0, it has 4 O at 2.56 Å, where Sn had 4 O at 2.21 Å, and lies 0.3 Å off the site.", "The defect's own relaxation in HSE06 gained 0.06 eV at +2 and 0.01 eV at 0."], "on DD-RSH-CAM": ["Our DFT code then relaxed the perfect cell and two of the defect's structures in DD-RSH-CAM, on the same lattice but without dispersion forces. The perfect cell's atoms moved by up to 0.03 Å, which gained 0.26 eV, and the defect's structures were given the same moves beforehand. The valence-band top and the gap of 0.56 eV are DD-RSH-CAM's by our DFT code for the crystal's own cell, whose atoms were relaxed likewise, but on a k-mesh and with its symmetry kept. That widened the gap by 0.20 eV. DD-RSH-CAM's share of exact exchange falls from 100% at short range to 13% at long range, which is the inverse of the crystal's electronic permittivity, and is half way between at 0.4 Å.", "At each structure's end our DFT code searched for a lower electronic state, with the net spin free. The atoms were held in that search, so it can miss a state that is lower only once they have moved. For the states that count it found none more than 0.03 eV lower.", "With r²SCAN+rVV10, VASP also relaxed the states that are stable or nearly so in a larger supercell, of 100 atoms whose images lie 12.3 Å apart, and corrected them likewise. That changed their energies by +0.02 eV at 0. In that cell they and the perfect crystal were last relaxed with four k-points in place of one, which by itself changed their energies by up to 0.02 eV. DD-RSH-CAM wasn't run in that cell, and its energies at those charges are given the same changes. Any other charge takes the change of the nearest one that was repeated.", "The defect is neutral at every Fermi level, with no level found in the gap. No positive state was found to be stable in the gap. No negative state was found to be stable in the gap.", "Counting from the valence-band top, the study from r²SCAN+rVV10's energies, in HSE06's gap of 0.3 eV, has no level in the gap.", "At a charge of 0, it has 4 O at 2.56 Å, where Sn had 4 O at 2.20 Å, and lies 0.3 Å off the site.", "The defect's own relaxation in DD-RSH-CAM gained 0.10 eV at +2 and 0.02 eV at 0.", "In our tests on oxides of Zn, Cd or main-group metals, DD-RSH-CAM's gap was usually wider than the measured one, in nine of them by 0.7 eV on average. So this gap may be too wide, and levels may lie nearer one edge or both than is given."]}, "run_times": ["HSE06 single point, with a search for lower states, in our DFT code (48 atoms): 163 s on 8 vCPUs (AMD EPYC).", "HSE06 relaxation, with a search for lower states, in our DFT code, 3 runs (48 atoms): 127 to 849 s each on 8 vCPUs (AMD EPYC).", "HSE06 band edges of the host in our DFT code (4 atoms): 5 s on 16 vCPUs (AMD EPYC).", "HSE06 relaxation of the host's own cell in our DFT code (4 atoms): 30 s on 8 vCPUs (Intel Xeon).", "HSE06 band edges of the host in our DFT code (4 atoms): 15 s on 8 vCPUs (AMD EPYC).", "DD-RSH-CAM single point, with a search for lower states, in our DFT code (48 atoms): 249 s on 8 vCPUs (AMD EPYC).", "DD-RSH-CAM relaxation, with a search for lower states, in our DFT code, 3 runs (48 atoms): 233 to 1,008 s each on 8 vCPUs (AMD EPYC, Intel Xeon).", "DD-RSH-CAM band edges of the host in our DFT code (4 atoms): 12 s on 16 vCPUs (AMD EPYC).", "DD-RSH-CAM relaxation of the host's own cell in our DFT code (4 atoms): 20 s on 8 vCPUs (AMD EPYC).", "DD-RSH-CAM band edges of the host in our DFT code (4 atoms): 45 s on 8 vCPUs (Intel Xeon).", "HSE06 single point of a reference in our DFT code, 2 runs (1 to 2 atoms): 19 to 22 s each on 8 vCPUs (AMD EPYC).", "r²SCAN+rVV10 single point, with a search for lower states, in our DFT code, 2 runs (48 atoms): 29 to 33 s each on 8 vCPUs (AMD EPYC).", "r²SCAN+rVV10 single point of a reference in our DFT code, 2 runs (1 to 2 atoms): 4 s each on 8 vCPUs (AMD EPYC, Intel Xeon)."]}